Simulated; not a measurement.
{"formula": "BaBi2O4", "space_group": "C2/m", "property": "refractive index and optical absorption", "method": {"name": "r²SCAN+rVV10 by independent particles, moved to HSE06's gap, without excitons, local fields, phonons or spin–orbit coupling", "program": "dft", "known_error": "In our tests on 54 crystals with direct gaps over 1.2 eV, it missed the refractive index measured below the gap by 3% on average, while Abbe numbers were about a quarter too high, and absorption near the edge was often only half the measured."}, "notes": ["Local fields would lower the index and the absorption most for light polarised perpendicular to its layers. In our tests on four layered semiconductors, that index less the one within the layers was 0.2 to 0.6 too high, so a large birefringence may be half the real one, and a small one many times too small or of the wrong sign. If p, d or f levels of Bi form a band edge, spin–orbit coupling mixes them, which can brighten a weak or forbidden transition, though not one that parity forbids, and can shrink the spread between polarisations.", "The onsets share the error of HSE06's gap. In our tests on 56 compounds of Tl, Pb or Bi, HSE06 without spin–orbit coupling missed the measured gap by 0.5 eV on average, and was usually too wide.", "Coordinates of k are in the reciprocal axes of the conventional cell.", "The remaining notes are on the crystal's structure and ground state.", "Without spin–orbit coupling, a wide gap in r²SCAN+rVV10 of an oxide of Bi is typically within about 10% of the measured edge of absorption.", "With spin–orbit coupling a gap in r²SCAN+rVV10 is usually too narrow, so it needn't be nearer the real one than the gap without."], "caution": "Some of these results are doubtful; see the notes after them.", "structure": {"cell": {"a": 19.615, "b": 4.425, "c": 6.076, "beta": 91.65}, "sites": [["Ba", "4i", 0.232, 0, 0.2672], ["Bi", "4i", 0.0993, 0, 0.8142], ["Bi", "4i", 0.4296, 0, 0.736], ["O", "4i", 0.0843, 0, 0.165], ["O", "4i", 0.2022, 0, 0.8403], ["O", "4i", 0.3367, 0, 0.5785], ["O", "4i", 0.4033, 0, 0.0739]], "relaxed_in": "r²SCAN+rVV10", "starting_structure": "a calculated one, made by putting other elements into a structure from the Materials Project or the Crystallography Open Database and relaxing it with the learned potential PET-OMat"}, "values": {"refractive_index_at_long_wavelengths": 2.17, "electronic_permittivity": 4.69, "refractive_index_at_589_nm": 2.25, "refractive_index_at_589_nm_by_polarisation": {"at 27° from a": 2.2, "at 29° from c": 2.23, "along b": 2.32}, "birefringence_at_long_wavelengths": 0.098, "birefringence_at_589_nm": 0.124, "abbe_number": 18, "onset_of_direct_absorption_at_1_per_μm_eV": 3.92, "onset_above_band_gap_eV": 0.2, "onset_of_direct_absorption_at_10_per_μm_eV": 4.18, "direct_absorption_at_589_nm_per_μm": 0, "efficiency_of_an_ideal_solar_cell_0.5_μm_thick_by_direct_absorption_percent": 0.2}, "ground_state": {"method": "r²SCAN+rVV10", "program": "dft", "energy_above_hull_meV_per_atom": 0, "magnetic_order": "none"}, "notes_on_the_results": {"notes": ["Every transition is moved up by 0.67 eV, which makes the least direct gap 3.74 eV, as in HSE06. The band gap in HSE06 is 3.72 eV, and without phonons nothing is absorbed between the two.", "The transition across r²SCAN+rVV10's least direct gap, at a point near k = (0.01, 0.34, 0.49), is weak: its Kane energy 2|p|²/m is 0.25 eV, as a mean over polarisations. The first transition at that point whose mean Kane energy is 1 eV or more lies 0.44 eV higher.", "Some polarisation reaches 1 per μm at 3.77 eV, and at 4.20 eV all of them do, a spread of 0.42 eV.", "Up to 11 eV, the mean ε₂, smoothed, has peaks of 5.8 at 6.0 eV and 5.7 at 8.0 eV.", "Spin–orbit coupling, which is left out, narrows the least direct gap by 0.14 eV, and may move the onsets by as much.", "The remaining notes are on the crystal's structure and ground state.", "The crystal's relaxation moved far from the starting structure."]}, "run_times": {"this_property": ["HSE06 single point with band energies (14 atoms, 25 k-points, bands at 6 k-points): 70 s on 16 vCPUs (Intel Xeon).", "r²SCAN+rVV10 single point with independent-particle optics, 2 runs (14 atoms, 80 k-points): 23 s (1 k-point for the optics, 36 empty bands) and 14 min (62 empty bands) on 4 vCPUs (AMD EPYC).", "Together these used 76 vCPU-minutes."]}}